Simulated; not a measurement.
{"formula": "Zr6CuSb2", "space_group": "P-62m", "property": "Bader charges", "method": {"name": "r²SCAN, with Bader's analysis of the density", "program": "our DFT code", "known_error": "In our tests on over 100 crystals, our DFT code's and VASP's mean charges of an element differed by 0.01 e in the median, and by about 0.3 e at most, in perchlorates, where our DFT code's match a calculation with all the electrons."}, "notes": ["Sites are numbered by element in the order of the structure's list, and are given only where an element's atoms differ by 0.05 e or more.", "A Bader charge is not an oxidation state: in a salt it's usually smaller, and in an alloy it also counts how the atoms share the space.", "Our own script averages the atoms' charges, and gives any maximum of the density on a bond between two like atoms of a non-metal or metalloid to those atoms.", "Electrons between the atoms, as in an electride, count as an atom's unless the density has a maximum there.", "The values leave out spin–orbit coupling."], "structure": {"cell": {"a": 7.728, "c": 3.768}, "sites": [["Zr", "3f", 0.4037, 0, 0], ["Zr", "3g", 0.7582, 0, 0.5], ["Cu", "1a", 0, 0, 0], ["Sb", "2d", "1/3", "2/3", 0.5]], "relaxed_in": "r²SCAN", "starting_structure": "a calculated one from the Alexandria database"}, "values": {"mean_charges_e": {"Zr": 0.96, "Cu": -2.03, "Sb": -1.87}, "charges_of_unlike_sites_e": {"Zr1": 0.93, "Zr2": 0.99}, "mean_basin_volumes_Å3": {"Zr": 18.4, "Cu": 22.0, "Sb": 31.1}}, "ground_state": {"method": "r²SCAN", "program": "our DFT code", "energy_above_hull_meV_per_atom": 0, "magnetic_order": "none"}, "run_times": {"this_property": ["Our DFT code, r²SCAN single point with Bader charges (9 atoms, 637 k-points): 66 s on 4 vCPUs (Intel Xeon)."]}}